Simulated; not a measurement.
{"formula": "CsFeZrSe3", "space_group": "P2_1/m", "property": "band gap", "method": {"name": "HSE06, without phonons or spin–orbit coupling", "program": "dft", "known_error": "In our tests on 44 magnetic insulators of 3d metals, HSE06 missed the measured gap, mostly an edge of absorption, by 0.7 eV on average, and was usually too wide."}, "notes": ["Whether the gap is direct is judged in the zone of the magnetic cell, which is twice as large as the crystal's primitive cell and folds its bands.", "HSE06 can open a false gap in a magnetic chalcogenide, pnictide or intermetallic compound of V, Cr, Fe, Co or Ni that is really a metal, or make a real gap far too wide: in one of our tests three times the measured one.", "The remaining notes are on the crystal's structure and ground state.", "r²SCAN's large moments can open a gap in a chalcogenide or pnictide of Fe, Co or Ni that is really a metal, as FeSe is, though a real gap may also be over twice as wide.", "r²SCAN+rVV10 can choose the wrong magnetic order, or give one to a crystal that really has none.", "r²SCAN puts the magnetic metals Cr, Fe and Co too low in energy beside many of their compounds, so this crystal's energy above the hull may be too high."], "values": {"band_gap_eV": 0.96, "gap_type": "direct", "least_direct_gap_eV": 0.96}, "structure": {"cell": {"a": 9.331, "b": 3.905, "c": 10.079, "beta": 116.43}, "sites": [["Cs", "2e", 0.2418, 0.25, 0.2583], ["Fe", "2e", 0.0954, 0.25, 0.6175], ["Zr", "2e", 0.6941, 0.25, 0.1578], ["Se", "2e", 0.1185, 0.25, 0.867], ["Se", "2e", 0.5171, 0.25, 0.8529], ["Se", "2e", 0.7987, 0.25, 0.4587]], "relaxed_in": "r²SCAN+rVV10", "starting_structure": "a calculated one from the Alexandria database"}, "ground_state": {"method": "r²SCAN+rVV10", "program": "dft", "energy_above_hull_meV_per_atom": 15, "band_gap_eV": 0.3, "magnetic_order": "antiferromagnetic"}, "run_times": {"this_property": ["HSE06 single point with band energies, 3 runs (24 atoms, 18 k-points, spin-polarised): from 2.2 min (bands at 7 k-points) to 3.0 min (bands at 8 k-points) on 32 vCPUs (Intel Xeon), summing to 7.7 min.", "PBEsol+U single point, 4 runs (24 atoms, 6 k-points, spin-polarised): 12 to 24 s each on 4 vCPUs (Intel Xeon), summing to 81 s.", "PBEsol+U search for the lowest filling of the orbitals (24 atoms, 6 k-points, spin-polarised, light settings): 1.9 min on 4 vCPUs (Intel Xeon).", "Together these used 4.3 vCPU-hours."]}}